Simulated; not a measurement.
{"formula": "Sr2YInS5", "space_group": "Cmc2_1", "property": "second-order optical susceptibility", "method": {"name": "r²SCAN perturbation theory to third order, for the electrons at low frequency with the ions held", "program": "The DFT code, with our own scripts for the figures over directions", "known_error": "In our tests on 17 crystals with gaps over 1.5 eV in r²SCAN, a main entry was typically 15% from the one measured with infrared light and at worst 3 times it, in NaNO₂, and small entries were far rougher."}, "notes": ["The response has local fields but no excitons, and keeps r²SCAN's own gap, which is about 2.3 eV on its k-mesh, though a mesh can miss the band edges.", "d is half of χ⁽²⁾, in Voigt's notation with x, y and z along a, b and c. Symmetry, and Kleinman's at low frequency, gives the entries that aren't listed, and all change sign in the inverted crystal.", "A powder's d is Kurtz and Perry's root mean square over orientations, which ignores phase matching. The largest d is a size, without its sign.", "The remaining notes are on the crystal's structure and ground state.", "The gap in r²SCAN is typically 20 to 30% too narrow, by our tests."], "values": {"powder_d_pm_per_V": 5.24, "largest_d_with_pump_and_harmonic_polarised_alike_pm_per_V": 8.97, "light_polarised_for_that_d": "at θ = 57° from z and φ = 0° from x", "d_pm_per_V": {"d31": -8.31, "d33": 3.6, "d32": 0.23}, "refractive_indices_for_light_polarised": {"along a": 2.352, "along b": 2.355, "along c": 2.319}, "miller_ratio_pm_per_V": 0.058}, "structure": {"cell": {"a": 4.039, "b": 17.176, "c": 12.698}, "sites": [["Sr", "4a", 0, 0.1121, 0], ["Sr", "4a", 0, 0.1388, 0.3823], ["Y", "4a", 0, 0.2134, 0.6734], ["In", "4a", 0, 0.4722, 0.2364], ["S", "4a", 0, 0.052, 0.6291], ["S", "4a", 0, 0.2846, 0.0284], ["S", "4a", 0, 0.3162, 0.3161], ["S", "4a", 0, 0.3691, 0.6879], ["S", "4a", 0, 0.4918, 0.9191]], "relaxed_in": "r²SCAN", "starting_structure": "a calculated one from the Alexandria database"}, "ground_state": {"method": "r²SCAN", "program": "dft", "energy_above_hull_meV_per_atom": 14, "magnetic_order": "none"}, "notes_on_the_results": {"notes": ["Miller's ratio is the powder's d over the cube of the mean linear susceptibility. The run bounds its own numerical error at 0.02 pm/V in an entry of d."]}, "run_times": {"this_property": ["r²SCAN DFPT Raman tensors and χ⁽²⁾ with their ground state (18 atoms, 24 k-points, 162-point k-mesh for the density and further k-points of its own for the field's response): 7.9 min on 16 vCPUs (Intel Xeon)."]}}